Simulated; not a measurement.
{"formula": "VRu6Si5", "space_group": "Cmmm", "property": "Bader charges", "method": {"name": "r²SCAN, with Bader's analysis of the density", "program": "our DFT code", "known_error": "In our tests on over 100 crystals, our DFT code's and VASP's mean charges of an element differed by 0.01 e in the median, and by about 0.3 e at most, in perchlorates, where our DFT code's match a calculation with all the electrons."}, "notes": ["Sites are numbered by element in the order of the structure's list, and are given only where an element's atoms differ by 0.05 e or more.", "A Bader charge is not an oxidation state: in a salt it's usually smaller, and in an alloy it also counts how the atoms share the space.", "Our own script averages the atoms' charges, and gives any maximum of the density on a bond between two like atoms of a non-metal or metalloid to those atoms.", "The remaining notes are on the crystal's structure and ground state.", "r²SCAN can give a metal moments that are too large, or that the real one lacks, and can choose the wrong order."], "caution": "Some of these results are doubtful; see the notes after them.", "values": {"mean_charges_e": null}, "structure": {"cell": {"a": 4.128, "b": 12.449, "c": 5.848}, "sites": [["V", "2a", 0, 0, 0], ["Ru", "4l", 0, 0.5, 0.2573], ["Ru", "8n", 0, 0.169, 0.253], ["Si", "2d", 0, 0, 0.5], ["Si", "4i", 0, 0.3369, 0], ["Si", "4j", 0, 0.333, 0.5]], "relaxed_in": "r²SCAN", "starting_structure": "a calculated one from the Alexandria database"}, "ground_state": {"method": "r²SCAN", "program": "our DFT code", "energy_above_hull_meV_per_atom": 22, "magnetic_order": "antiferromagnetic"}, "notes_on_the_results": {"notes": ["A run for this analysis departs from the ground state's: a moment differs by 2.00 μB. So one of the two isn't converged, or they are in different states. For that reason its figures, which follow, don't count as the crystal's values.", "Bader charges, in e, as each element's mean: V +1.20, Ru −0.80 and Si +0.72.", "Where an element's atoms differ, their charges by site are: Ru1 −0.84, Ru2 −0.78, Si1 +0.68, Si2 +0.62 and Si3 +0.84.", "The atoms' regions have mean volumes, in Å³, of: V 8.6, Ru 15.4 and Si 9.9.", "The remaining notes are on the crystal's structure and ground state.", "In its magnetic order, a distortion shifts atoms by up to 0.01 Å, which is averaged out in the structure that is given."]}, "run_times": {"this_property": ["Our DFT code, r²SCAN single point with Bader charges, with its SCF unconverged (24 atoms, 288 k-points, spin-polarised): 5.1 min on 16 vCPUs (AMD EPYC).", "Our DFT code, r²SCAN single point with Bader charges (24 atoms, 288 k-points, spin-polarised): 7.5 min on 32 vCPUs (AMD EPYC).", "Together these used 5.4 vCPU-hours."]}}